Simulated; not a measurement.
{"formula": "La3Sc2Sn3", "space_group": "P6_3/mcm", "property": "magnetic ground state among collinear orders", "method": {"name": "r²SCAN", "program": "dft", "known_error": "On metals with no moment on V to Ni or in an f shell in our tests, it told rightly whether a magnet has a net moment or is an antiferromagnet in 4 of 7, gave moments to 7 of 18 that have no magnetic order, and made weak magnets' moments several times too large. Its competing phases and elements may have used any of our builds. Put on one zero, their energies agreed within 0.13 meV per atom in nine of ten, but about one magnetic run in fifty ended in another state."}, "notes": ["The moments are spins alone, and a site's is that within a sphere whose radius is about 0.4 of its atom's shortest bond.", "The values with spin–orbit coupling rest on a further run, with no atom moved and the spins started along c. All the others leave it out.", "The polarisation is averaged over about 0.1 eV.", "r²SCAN can give a metal moments that are too large, or that the real one lacks, and can choose the wrong order."], "caution": "Some of these results are doubtful; see the notes after them.", "values": {"magnetic_order": "ferromagnetic", "kind_of_order_is_decided_in_this_method": true, "net_moment_μB_per_formula_unit": 2.77, "magnetisation_T": 0.13, "site_moments_μB": {"La": 0.18, "Sc": 0.42, "Sn": -0.06}, "spin_polarisation_at_fermi_level_percent": 50, "with_spin_orbit": {"sizes_of_spin_moments_μB": {"La": 0.18, "Sc": 0.43}, "net_spin_moment_μB_per_formula_unit": 2.76}, "without_it_on_the_same_k_points": {"sizes_of_spin_moments_μB": {"La": 0.18, "Sc": 0.43}, "net_spin_moment_μB_per_formula_unit": 2.76}, "list_of_orders": [{"order": "parallel spins", "energy_meV_per_magnetic_atom": 0}, {"order": "parallel spins (no moment on La)", "energy_meV_per_magnetic_atom": 20}, {"order": "spins opposed in all of the Sc–Sc pairs at 3.25 Å (no moment on La and 0.3 μB on Sc)", "energy_meV_per_magnetic_atom": 45}, {"order": "spins opposed in half of the Sc–Sc pairs at 3.25 Å (no moment on La and 0.2 μB on Sc)", "energy_meV_per_magnetic_atom": 53}]}, "structure": {"cell": {"a": 9.216, "c": 6.504}, "sites": [["La", "6g", 0.2567, 0, 0.25], ["Sc", "4d", "1/3", "2/3", 0], ["Sn", "6g", 0.6039, 0, 0.25]], "relaxed_in": "r²SCAN", "starting_structure": "a calculated one from the Alexandria database"}, "ground_state": {"method": "r²SCAN", "program": "dft", "energy_above_hull_meV_per_atom": 73}, "notes_on_the_results": {"notes": ["By their coarse meshes of k-points, the list's energies can be several meV off.", "This is the lowest state found from ten collinear starts. The list's distances and energies, per Sc, are from rougher runs with fewer k-points, on the structure relaxed from parallel spins. The list leaves out the state without moments, which lies at +96."]}}